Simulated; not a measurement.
{"material": "amorphous Al₀.₆Si₀.₄N₁.₁₃ on Si", "family": "amorphous insulators on silicon, germanium and other cubic channels", "design": {"channel": "Si", "host": "Al", "guest": "Si", "share": 0.4, "nitrogen": 1}, "what": "one periodic stack of amorphous Al₀.₆Si₀.₄N₁.₁₃ and Si(001), with two interfaces", "formula": "Al46N98Si119", "method": "A stack is periodic, with two abrupt interfaces on Si(001), and has no native oxide, interlayer, hydrogen or fixed charge. The insulator has just enough extra anions to take the electrons of the faces' cut bonds. The insulator was melted and quenched between the faces by the learned potential PET-MAD, with every mass set to 25 u, under restraints that keep the channel whole, its back bonds free of anions, the anions apart and the film unpolarised. Then r²SCAN relaxed it for up to about eight steps at one k-point, with the channel's inner planes held, and lined up the two sides by the potentials at their atoms. The insulator's edges are medians over 6 cells of the glass alone, which PET-MAD quenched and r²SCAN relaxed. They are from PBE0 with 1/ε∞ of exact exchange, in one snapshot of PET-MAD's zero-point and 300 K vibrations. The channel's edges are HSE06's at r²SCAN's lattice, with the valence edge raised as spin–orbit coupling raises r²SCAN's. The code is our DFT code, but for the channel's lattice and spin–orbit shift and the glass's ε∞, which are VASP's.", "check_against_measurements": {"summary": "This method failed its check, against internal photoemission from one group on 12 channels and photoemission from seven groups on silicon. Between channels, a change in the insulator's conduction edge over the channel's valence edge was 0.68 eV off (root mean square), where 0.5 was allowed and predicting no change gives 0.70. A change of insulator was 0.69 eV off for electrons, against 0.64, and 0.87 for holes, against 0.92. Without silica, both were about twice as far off as predicting no change. Against internal photoemission, the conduction edges of insulators other than silica lay 0.5 eV too low on silicon, on average, and 0.5 eV too high on germanium. Barriers for holes were 0.7 eV too high on average, and Al₂O₃'s and HfO₂'s on silicon 0.9 to 2.3 eV too high. Nine of the alloy channels weren't compared, SiGe among them. The channel's gap, which the barrier for electrons subtracts, is unchecked, as are the density, the permittivity and the bonds.", "properties": {}}, "caveats": ["The potential feels no long-range field, and it sets where the ions near the interface end up, and so the interface's dipole. Melting eight pairs again in r²SCAN moved their mean barriers by up to 0.7 eV, and the standard errors leave that out.", "A stack has a gap if r²SCAN gives it over 0.3 eV at its one k-point. The others are averaged in, and the mean is unsound if they are the majority.", "By our own rule, a cell is partly crystallised if its cations' strongest Bragg peak is over half a perfect crystal's. Glassy ones have 0.15 to 0.4 of it, and some lie between.", "The hybrid's gaps of these glasses can miss those of real films by about 2 eV either way. Silica's is 9.9 eV against a measured 8.9 (Afanas'ev and Stesmans, 2000)."], "why_null": "On silicon, melts by this potential put the conduction edges of Al₂O₃, AlN and ZrO₂ 0.9 to 1.7 eV below those from internal photoemission, so such melts' barriers are left null where the cations are mostly Al or mostly Zr.", "against_photoemission": "This very pair wasn't compared. In the check's AlN on Si, the insulator's conduction edge over the channel's valence edge is 1.70 eV below one group's measured value, and the barrier for holes is 0.53 eV below what follows from that group's gap of the insulator. This design may miss by another amount.", "this_stack": {"electron_barrier_ev": null, "hole_barrier_ev": null, "r2scan_gap_at_one_k_point_ev": 0.112}, "mean_of_all_stacks": {"electron_barrier_ev": null, "hole_barrier_ev": null, "percent_with_a_gap": 30.0}, "partly_crystallised": false, "strongest_bragg_peak_of_the_cations": 0.165, "mean_atom_of_the_channel_faces": {"bonds_to_insulator_anions": 1.938, "bonds_to_insulator_cations": 0.375, "bonds_along_the_face": 0.0, "share_with_under_four_bonds": 0.0}, "largest_force_left_ev_angstrom": 0.167, "quench_ps": 13.8, "structure_from_learned_potential": {"lattice_angstrom": [[10.88, 0.0, 0.0], [0.0, 10.88, 0.0], [0.0, 0.0, 33.157]], "sites_fractional": [["Si", 0.0063, 0.9716, 0.4155], ["Si", 0.2639, 0.26, 0.4066], ["Si", 0.9997, 0.4647, 0.4056], ["Si", 0.2774, 0.7704, 0.4132], ["Si", 0.4864, 0.9724, 0.4222], ["Si", 0.7743, 0.2774, 0.419], ["Si", 0.4842, 0.4739, 0.4109], ["Si", 0.7707, 0.7942, 0.4224], ["Si", 0.1302, 0.3639, 0.3616], ["Si", 0.387, 0.1142, 0.3741], ["Si", 0.1314, 0.867, 0.3686], ["Si", 0.3827, 0.625, 0.3716], ["Si", 0.6311, 0.3694, 0.3707], ["Si", 0.8798, 0.122, 0.3774], ["Si", 0.6272, 0.8774, 0.3743], ["Si", 0.8725, 0.6289, 0.3775], ["Si", 0.9922, 0.24, 0.3281], ["Si", 0.2532, 0.0011, 0.3299], ["Si", 0.9967, 0.7451, 0.3303], ["Si", 0.2543, 0.506, 0.3279], ["Si", 0.5025, 0.246, 0.33], ["Si", 0.7517, 0.0029, 0.3319], ["Si", 0.5051, 0.7523, 0.3302], ["Si", 0.7515, 0.5042, 0.3311], ["Si", 0.125, 0.125, 0.2871], ["Si", 0.375, 0.375, 0.2871], ["Si", 0.125, 0.625, 0.2871], ["Si", 0.375, 0.875, 0.2871], ["Si", 0.625, 0.125, 0.2871], ["Si", 0.875, 0.375, 0.2871], ["Si", 0.625, 0.625, 0.2871], ["Si", 0.875, 0.875, 0.2871], ["Si", 0.0, 0.0, 0.2461], ["Si", 0.25, 0.25, 0.2461], ["Si", 0.0, 0.5, 0.2461], ["Si", 0.25, 0.75, 0.2461], ["Si", 0.5, 0.0, 0.2461], ["Si", 0.75, 0.25, 0.2461], ["Si", 0.5, 0.5, 0.2461], ["Si", 0.75, 0.75, 0.2461], ["Si", 0.125, 0.375, 0.2051], ["Si", 0.375, 0.125, 0.2051], ["Si", 0.125, 0.875, 0.2051], ["Si", 0.375, 0.625, 0.2051], ["Si", 0.625, 0.375, 0.2051], ["Si", 0.875, 0.125, 0.2051], ["Si", 0.625, 0.875, 0.2051], ["Si", 0.875, 0.625, 0.2051], ["Si", 0.0, 0.25, 0.1641], ["Si", 0.25, 0.0, 0.1641], ["Si", 0.0, 0.75, 0.1641], ["Si", 0.25, 0.5, 0.1641], ["Si", 0.5, 0.25, 0.1641], ["Si", 0.75, 0.0, 0.1641], ["Si", 0.5, 0.75, 0.1641], ["Si", 0.75, 0.5, 0.1641], ["Si", 0.125, 0.125, 0.123], ["Si", 0.375, 0.375, 0.123], ["Si", 0.125, 0.625, 0.123], ["Si", 0.375, 0.875, 0.123], ["Si", 0.625, 0.125, 0.123], ["Si", 0.875, 0.375, 0.123], ["Si", 0.625, 0.625, 0.123], ["Si", 0.875, 0.875, 0.123], ["Si", 0.9962, 0.0062, 0.0813], ["Si", 0.2485, 0.255, 0.0817], ["Si", 0.9935, 0.5092, 0.0805], ["Si", 0.2528, 0.7483, 0.084], ["Si", 0.498, 0.0026, 0.0806], ["Si", 0.7524, 0.2464, 0.0821], ["Si", 0.4995, 0.4979, 0.0803], ["Si", 0.7454, 0.7545, 0.0827], ["Si", 0.12, 0.3771, 0.042], ["Si", 0.3765, 0.1383, 0.04], ["Si", 0.1296, 0.8786, 0.0461], ["Si", 0.3654, 0.62, 0.0407], ["Si", 0.6243, 0.3649, 0.0413], ["Si", 0.8794, 0.1334, 0.037], ["Si", 0.6158, 0.8659, 0.0396], ["Si", 0.8687, 0.6444, 0.0389], ["Si", 0.9818, 0.2921, 0.9941], ["Si", 0.2681, 0.9851, 0.0058], ["Si", 0.0328, 0.7566, 0.9989], ["Si", 0.2141, 0.5247, 0.9999], ["Si", 0.5201, 0.2312, 0.9932], ["Si", 0.7309, 0.0111, 0.0027], ["Si", 0.4615, 0.7584, 0.9967], ["Si", 0.7568, 0.4851, 0.0027], ["Al", 0.4617, 0.2313, 0.7258], ["Al", 0.3226, 0.5844, 0.6212], ["N", 0.669, 0.6293, 0.5996], ["N", 0.928, 0.7549, 0.6297], ["Si", 0.0895, 0.7351, 0.6377], ["Si", 0.8837, 0.6971, 0.8027], ["Al", 0.8964, 0.8366, 0.5776], ["N", 0.0882, 0.792, 0.6914], ["N", 0.8419, 0.192, 0.6515], ["N", 0.1059, 0.3464, 0.5822], ["N", 0.0548, 0.4664, 0.8311], ["Al", 0.952, 0.5846, 0.8688], ["Al", 0.966, 0.3252, 0.7014], ["Si", 0.9065, 0.1001, 0.8885], ["Si", 0.8127, 0.1008, 0.6935], ["N", 0.4297, 0.4767, 0.898], ["N", 0.1868, 0.255, 0.4561], ["N", 0.5589, 0.5205, 0.4519], ["Si", 0.2514, 0.4038, 0.4615], ["N", 0.0161, 0.7201, 0.8354], ["N", 0.2158, 0.2992, 0.8949], ["N", 0.243, 0.9943, 0.9536], ["N", 0.8662, 0.4608, 0.699], ["N", 0.6345, 0.0126, 0.8303], ["Al", 0.0456, 0.457, 0.6242], ["N", 0.441, 0.078, 0.7013], ["N", 0.5556, 0.8779, 0.754], ["N", 0.3367, 0.2365, 0.65], ["Al", 0.2884, 0.8268, 0.8504], ["N", 0.8702, 0.6577, 0.9308], ["N", 0.9623, 0.4357, 0.5199], ["Al", 0.0294, 0.4615, 0.7761], ["Si", 0.4171, 0.5122, 0.5321], ["Si", 0.3349, 0.3763, 0.9255], ["N", 0.8404, 0.0698, 0.7858], ["N", 0.5778, 0.1549, 0.7632], ["Si", 0.0327, 0.8804, 0.8451], ["Si", 0.8263, 0.6173, 0.6039], ["Si", 0.4751, 0.3366, 0.6453], ["N", 0.4238, 0.543, 0.7472], ["Si", 0.5597, 0.0149, 0.7281], ["N", 0.2846, 0.6522, 0.8604], ["N", 0.2499, 0.0075, 0.5262], ["Al", 0.2555, 0.3769, 0.5571], ["Si", 0.0682, 0.3758, 0.8725], ["N", 0.3077, 0.9078, 0.7998], ["Al", 0.9106, 0.8316, 0.6806], ["N", 0.7016, 0.9987, 0.7068], ["N", 0.412, 0.7351, 0.6139], ["Si", 0.173, 0.2253, 0.7575], ["N", 0.9556, 0.2574, 0.8774], ["Al", 0.774, 0.3196, 0.6138], ["Si", 0.5094, 0.2761, 0.5631], ["N", 0.1463, 0.0723, 0.7403], ["N", 0.8862, 0.6736, 0.56], ["N", 0.426, 0.7494, 0.9421], ["Si", 0.7837, 0.9615, 0.8192], ["Al", 0.1264, 0.9886, 0.6895], ["N", 0.7546, 0.021, 0.5098], ["N", 0.0235, 0.8463, 0.9568], ["Al", 0.4754, 0.889, 0.8012], ["Al", 0.0017, 0.3387, 0.4751], ["Si", 0.6458, 0.905, 0.4963], ["Si", 0.3247, 0.8575, 0.6123], ["N", 0.7058, 0.452, 0.8907], ["N", 0.7384, 0.5382, 0.5087], ["N", 0.0631, 0.0875, 0.6085], ["N", 0.5443, 0.3981, 0.5316], ["N", 0.9372, 0.6137, 0.7597], ["Si", 0.7309, 0.5904, 0.9252], ["Al", 0.5669, 0.425, 0.9272], ["N", 0.3759, 0.0045, 0.6118], ["Si", 0.7524, 0.1915, 0.7733], ["N", 0.1514, 0.8894, 0.88], ["N", 0.1765, 0.5641, 0.7662], ["Si", 0.3436, 0.0749, 0.6593], ["N", 0.8933, 0.8819, 0.4369], ["N", 0.6876, 0.7815, 0.4671], ["Al", 0.153, 0.2279, 0.621], ["Al", 0.6397, 0.5302, 0.555], ["Si", 0.6738, 0.0582, 0.9338], ["N", 0.8719, 0.4675, 0.6138], ["N", 0.9895, 0.9229, 0.5385], ["N", 0.1703, 0.8442, 0.6089], ["N", 0.5964, 0.8721, 0.5458], ["N", 0.8165, 0.5922, 0.8342], ["Al", 0.4067, 0.5292, 0.8455], ["Al", 0.7185, 0.8502, 0.7397], ["N", 0.6535, 0.6845, 0.8935], ["N", 0.6347, 0.1262, 0.9806], ["Al", 0.313, 0.2576, 0.8389], ["N", 0.973, 0.6785, 0.4871], ["N", 0.22, 0.1676, 0.8038], ["Si", 0.982, 0.3125, 0.5506], ["Si", 0.3075, 0.4612, 0.7663], ["N", 0.5602, 0.1342, 0.5464], ["N", 0.0285, 0.4843, 0.906], ["N", 0.6963, 0.2636, 0.4639], ["Al", 0.8706, 0.8311, 0.9345], ["N", 0.4529, 0.8577, 0.8578], ["N", 0.3608, 0.8873, 0.4356], ["N", 0.541, 0.9784, 0.9197], ["N", 0.0204, 0.0684, 0.9217], ["Si", 0.1023, 0.6308, 0.4675], ["N", 0.5545, 0.5793, 0.825], ["Al", 0.6356, 0.1344, 0.4915], ["Al", 0.6457, 0.4103, 0.4837], ["Al", 0.7774, 0.2987, 0.87], ["Si", 0.9041, 0.1126, 0.6099], ["Si", 0.8173, 0.593, 0.7206], ["Al", 0.3859, 0.0778, 0.5568], ["N", 0.8034, 0.2345, 0.7265], ["N", 0.3577, 0.3815, 0.4244], ["N", 0.654, 0.5295, 0.9653], ["N", 0.8899, 0.9524, 0.8626], ["N", 0.586, 0.3159, 0.6093], ["N", 0.9052, 0.3627, 0.4304], ["Al", 0.5018, 0.502, 0.7016], ["Al", 0.7198, 0.3774, 0.7094], ["N", 0.0627, 0.9452, 0.7997], ["N", 0.3883, 0.4721, 0.6608], ["N", 0.1491, 0.592, 0.635], ["N", 0.2744, 0.4927, 0.9542], ["Al", 0.259, 0.3612, 0.6806], ["N", 0.5102, 0.6377, 0.53], ["N", 0.0922, 0.6163, 0.9887], ["Al", 0.9803, 0.5398, 0.9536], ["N", 0.7079, 0.2655, 0.818], ["N", 0.5567, 0.3372, 0.6929], ["Al", 0.2461, 0.903, 0.4774], ["N", 0.4597, 0.1736, 0.8487], ["N", 0.3253, 0.415, 0.8153], ["N", 0.8899, 0.4188, 0.9838], ["Al", 0.8977, 0.0759, 0.5312], ["Al", 0.5401, 0.7991, 0.9005], ["N", 0.6683, 0.5343, 0.7325], ["Al", 0.6746, 0.012, 0.5631], ["Al", 0.9793, 0.0205, 0.7579], ["Al", 0.9743, 0.8572, 0.486], ["N", 0.2896, 0.458, 0.5062], ["N", 0.012, 0.1992, 0.5127], ["Si", 0.5818, 0.1644, 0.8169], ["N", 0.8161, 0.9887, 0.5947], ["N", 0.7661, 0.9457, 0.9561], ["Si", 0.6768, 0.5782, 0.8547], ["N", 0.2085, 0.7362, 0.4605], ["N", 0.4621, 0.3037, 0.9508], ["N", 0.7569, 0.1482, 0.9012], ["Al", 0.5055, 0.0196, 0.8673], ["N", 0.7974, 0.7409, 0.7072], ["N", 0.2979, 0.3193, 0.7361], ["Al", 0.3987, 0.9286, 0.947], ["N", 0.3543, 0.4954, 0.578], ["N", 0.9426, 0.9985, 0.7004], ["N", 0.5554, 0.007, 0.4666], ["N", 0.0949, 0.9828, 0.4606], ["Al", 0.1608, 0.6014, 0.825], ["N", 0.8631, 0.2281, 0.5735], ["Al", 0.0793, 0.2217, 0.9277], ["Al", 0.1253, 0.9686, 0.5699], ["Al", 0.0889, 0.6738, 0.7328], ["Si", 0.1143, 0.9445, 0.9276], ["Si", 0.8891, 0.5786, 0.5189], ["Al", 0.5461, 0.7368, 0.5758], ["Al", 0.3336, 0.6145, 0.917], ["Al", 0.6137, 0.6428, 0.4841], ["N", 0.3532, 0.2411, 0.5637], ["Si", 0.2017, 0.0141, 0.7885], ["N", 0.4032, 0.9031, 0.0029], ["N", 0.1122, 0.4884, 0.4476], ["N", 0.0981, 0.3345, 0.664], ["N", 0.7987, 0.8254, 0.792], ["Al", 0.1466, 0.1203, 0.4902], ["N", 0.0458, 0.3142, 0.7516], ["Al", 0.5633, 0.5681, 0.7727]]}, "structure_after_r2scan": {"lattice_angstrom": [[10.88, 0.0, 0.0], [0.0, 10.88, 0.0], [0.0, 0.0, 33.157]], "sites_fractional": [["Si", 0.0127, 0.9767, 0.4157], ["Si", 0.2614, 0.2605, 0.4071], ["Si", 0.0019, 0.4703, 0.405], ["Si", 0.2631, 0.7741, 0.4133], ["Si", 0.4858, 0.969, 0.4187], ["Si", 0.7755, 0.2823, 0.417], ["Si", 0.4834, 0.4754, 0.409], ["Si", 0.7825, 0.7935, 0.4215], ["Si", 0.1279, 0.3626, 0.3608], ["Si", 0.3843, 0.114, 0.3734], ["Si", 0.1283, 0.8708, 0.3661], ["Si", 0.3734, 0.6261, 0.3711], ["Si", 0.6311, 0.3715, 0.3683], ["Si", 0.8781, 0.1211, 0.376], ["Si", 0.6321, 0.8751, 0.373], ["Si", 0.8734, 0.6283, 0.3764], ["Si", 0.9916, 0.2389, 0.3276], ["Si", 0.2536, 0.0017, 0.329], ["Si", 0.9957, 0.7451, 0.3296], ["Si", 0.2521, 0.5034, 0.3275], ["Si", 0.501, 0.246, 0.3296], ["Si", 0.7514, 0.0025, 0.3309], ["Si", 0.5036, 0.751, 0.3306], ["Si", 0.7527, 0.5054, 0.3302], ["Si", 0.125, 0.125, 0.2871], ["Si", 0.375, 0.375, 0.2871], ["Si", 0.125, 0.625, 0.2871], ["Si", 0.375, 0.875, 0.2871], ["Si", 0.625, 0.125, 0.2871], ["Si", 0.875, 0.375, 0.2871], ["Si", 0.625, 0.625, 0.2871], ["Si", 0.875, 0.875, 0.2871], ["Si", 0.0, 0.0, 0.2461], ["Si", 0.25, 0.25, 0.2461], ["Si", 0.0, 0.5, 0.2461], ["Si", 0.25, 0.75, 0.2461], ["Si", 0.5, 0.0, 0.2461], ["Si", 0.75, 0.25, 0.2461], ["Si", 0.5, 0.5, 0.2461], ["Si", 0.75, 0.75, 0.2461], ["Si", 0.125, 0.375, 0.2051], ["Si", 0.375, 0.125, 0.2051], ["Si", 0.125, 0.875, 0.2051], ["Si", 0.375, 0.625, 0.2051], ["Si", 0.625, 0.375, 0.2051], ["Si", 0.875, 0.125, 0.2051], ["Si", 0.625, 0.875, 0.2051], ["Si", 0.875, 0.625, 0.2051], ["Si", 0.0, 0.25, 0.1641], ["Si", 0.25, 0.0, 0.1641], ["Si", 0.0, 0.75, 0.1641], ["Si", 0.25, 0.5, 0.1641], ["Si", 0.5, 0.25, 0.1641], ["Si", 0.75, 0.0, 0.1641], ["Si", 0.5, 0.75, 0.1641], ["Si", 0.75, 0.5, 0.1641], ["Si", 0.125, 0.125, 0.123], ["Si", 0.375, 0.375, 0.123], ["Si", 0.125, 0.625, 0.123], ["Si", 0.375, 0.875, 0.123], ["Si", 0.625, 0.125, 0.123], ["Si", 0.875, 0.375, 0.123], ["Si", 0.625, 0.625, 0.123], ["Si", 0.875, 0.875, 0.123], ["Si", 0.9962, 0.0063, 0.0811], ["Si", 0.2486, 0.2546, 0.0813], ["Si", 0.9931, 0.5085, 0.0805], ["Si", 0.2519, 0.7478, 0.0828], ["Si", 0.4953, 0.0021, 0.0803], ["Si", 0.7518, 0.2466, 0.0817], ["Si", 0.4994, 0.4968, 0.08], ["Si", 0.7453, 0.7548, 0.0817], ["Si", 0.1197, 0.3782, 0.0422], ["Si", 0.3738, 0.1364, 0.0387], ["Si", 0.1277, 0.8788, 0.0451], ["Si", 0.3657, 0.618, 0.0396], ["Si", 0.621, 0.3623, 0.0405], ["Si", 0.8791, 0.1332, 0.0366], ["Si", 0.6152, 0.8678, 0.0391], ["Si", 0.8683, 0.64, 0.0384], ["Si", 0.9825, 0.2887, 0.993], ["Si", 0.2653, 0.9845, 0.0033], ["Si", 0.0332, 0.7552, 0.9977], ["Si", 0.2128, 0.5224, 0.9982], ["Si", 0.5174, 0.228, 0.9918], ["Si", 0.7298, 0.0122, 0.0016], ["Si", 0.4593, 0.7592, 0.9949], ["Si", 0.7546, 0.4794, 0.0014], ["Al", 0.4566, 0.234, 0.7234], ["Al", 0.3127, 0.588, 0.6177], ["N", 0.6629, 0.6327, 0.5952], ["N", 0.9223, 0.7569, 0.6269], ["Si", 0.083, 0.7344, 0.6364], ["Si", 0.8761, 0.696, 0.802], ["Al", 0.9028, 0.8265, 0.5727], ["N", 0.0829, 0.7921, 0.6895], ["N", 0.8201, 0.1781, 0.6456], ["N", 0.0947, 0.3388, 0.5835], ["N", 0.0505, 0.4673, 0.8306], ["Al", 0.945, 0.5849, 0.8687], ["Al", 0.9603, 0.3305, 0.7047], ["Si", 0.9022, 0.0991, 0.8866], ["Si", 0.8066, 0.0984, 0.69], ["N", 0.4248, 0.4715, 0.8961], ["N", 0.1831, 0.2707, 0.4573], ["N", 0.5653, 0.5263, 0.4475], ["Si", 0.2476, 0.4209, 0.456], ["N", 0.009, 0.7198, 0.8342], ["N", 0.2115, 0.2956, 0.8928], ["N", 0.2389, 0.9941, 0.9508], ["N", 0.8623, 0.4643, 0.6975], ["N", 0.6272, 0.01, 0.826], ["Al", 0.032, 0.4549, 0.625], ["N", 0.4375, 0.0823, 0.6975], ["N", 0.5477, 0.8791, 0.7506], ["N", 0.3281, 0.2406, 0.6457], ["Al", 0.2861, 0.827, 0.8482], ["N", 0.865, 0.653, 0.9282], ["N", 0.9641, 0.4221, 0.5171], ["Al", 0.0253, 0.4655, 0.7763], ["Si", 0.4019, 0.5282, 0.5271], ["Si", 0.3311, 0.3716, 0.9241], ["N", 0.8339, 0.0668, 0.7812], ["N", 0.5743, 0.1568, 0.7596], ["Si", 0.0273, 0.8808, 0.8421], ["Si", 0.819, 0.6161, 0.6023], ["Si", 0.4685, 0.338, 0.6424], ["N", 0.4159, 0.5415, 0.7441], ["Si", 0.5541, 0.0158, 0.7248], ["N", 0.2812, 0.6512, 0.8593], ["N", 0.2525, 0.0111, 0.5239], ["Al", 0.2484, 0.3672, 0.5655], ["Si", 0.0603, 0.3738, 0.8716], ["N", 0.306, 0.9082, 0.7971], ["Al", 0.9049, 0.8318, 0.6786], ["N", 0.6952, 0.9976, 0.7034], ["N", 0.4055, 0.7371, 0.609], ["Si", 0.1679, 0.225, 0.7567], ["N", 0.9502, 0.2547, 0.8742], ["Al", 0.7643, 0.3188, 0.612], ["Si", 0.505, 0.2823, 0.558], ["N", 0.1414, 0.0733, 0.7379], ["N", 0.8863, 0.6631, 0.5583], ["N", 0.4222, 0.7464, 0.9403], ["Si", 0.7789, 0.9617, 0.8162], ["Al", 0.1209, 0.9869, 0.6882], ["N", 0.7521, 0.0228, 0.5033], ["N", 0.0231, 0.8402, 0.9543], ["Al", 0.4742, 0.8914, 0.7993], ["Al", 0.0001, 0.3216, 0.4738], ["Si", 0.6448, 0.9064, 0.4922], ["Si", 0.3191, 0.8598, 0.6108], ["N", 0.6994, 0.4473, 0.8882], ["N", 0.7384, 0.534, 0.5068], ["N", 0.0502, 0.0851, 0.6032], ["N", 0.5262, 0.4065, 0.5257], ["N", 0.931, 0.6152, 0.7586], ["Si", 0.7253, 0.5854, 0.9231], ["Al", 0.5627, 0.4197, 0.9256], ["N", 0.3687, 0.0076, 0.6089], ["Si", 0.7483, 0.1905, 0.7697], ["N", 0.1469, 0.8928, 0.8766], ["N", 0.171, 0.5672, 0.7654], ["Si", 0.3358, 0.0796, 0.6569], ["N", 0.9136, 0.8704, 0.4359], ["N", 0.6912, 0.7822, 0.4639], ["Al", 0.1302, 0.2193, 0.6239], ["Al", 0.6306, 0.5335, 0.5515], ["Si", 0.6701, 0.0551, 0.9322], ["N", 0.8607, 0.4674, 0.6135], ["N", 0.0018, 0.9041, 0.5319], ["N", 0.1656, 0.8436, 0.6074], ["N", 0.5926, 0.8767, 0.5413], ["N", 0.8106, 0.5892, 0.8327], ["Al", 0.4008, 0.5257, 0.8438], ["Al", 0.7117, 0.8502, 0.7376], ["N", 0.646, 0.6786, 0.8917], ["N", 0.6332, 0.1245, 0.9787], ["Al", 0.3077, 0.2548, 0.8374], ["N", 0.9926, 0.6515, 0.4883], ["N", 0.2147, 0.1648, 0.8022], ["Si", 0.975, 0.3014, 0.5494], ["Si", 0.3007, 0.4614, 0.7649], ["N", 0.5588, 0.1402, 0.5418], ["N", 0.0248, 0.4832, 0.9049], ["N", 0.6905, 0.2671, 0.4598], ["Al", 0.8656, 0.8233, 0.9368], ["N", 0.451, 0.8562, 0.8554], ["N", 0.3624, 0.8815, 0.4319], ["N", 0.5385, 0.9749, 0.9175], ["N", 0.0161, 0.0667, 0.9196], ["Si", 0.1376, 0.6135, 0.4751], ["N", 0.5483, 0.5743, 0.8225], ["Al", 0.6336, 0.1359, 0.4873], ["Al", 0.6408, 0.4128, 0.481], ["Al", 0.7726, 0.2946, 0.8676], ["Si", 0.8915, 0.1117, 0.6041], ["Si", 0.8113, 0.595, 0.7198], ["Al", 0.3856, 0.0797, 0.5547], ["N", 0.8015, 0.2356, 0.7225], ["N", 0.3614, 0.3789, 0.4228], ["N", 0.6534, 0.5211, 0.9633], ["N", 0.8874, 0.958, 0.8581], ["N", 0.5759, 0.323, 0.6045], ["N", 0.9095, 0.3617, 0.4282], ["Al", 0.4943, 0.5035, 0.6986], ["Al", 0.7148, 0.3806, 0.7067], ["N", 0.0592, 0.9366, 0.7951], ["N", 0.3813, 0.4738, 0.6562], ["N", 0.1399, 0.5901, 0.6322], ["N", 0.2704, 0.4888, 0.9524], ["Al", 0.2511, 0.3619, 0.6788], ["N", 0.5075, 0.6437, 0.5266], ["N", 0.0899, 0.6138, 0.9873], ["Al", 0.9763, 0.5368, 0.9522], ["N", 0.7043, 0.2632, 0.8146], ["N", 0.5514, 0.3396, 0.689], ["Al", 0.2522, 0.9164, 0.4748], ["N", 0.4554, 0.1709, 0.8457], ["N", 0.3212, 0.4115, 0.813], ["N", 0.8885, 0.414, 0.9821], ["Al", 0.9017, 0.0467, 0.5259], ["Al", 0.5358, 0.7964, 0.8986], ["N", 0.6606, 0.5353, 0.7296], ["Al", 0.674, 0.0164, 0.5569], ["Al", 0.9748, 0.0191, 0.7552], ["Al", 0.0097, 0.8198, 0.4816], ["N", 0.2766, 0.5251, 0.4925], ["N", 0.0069, 0.1854, 0.512], ["Si", 0.5775, 0.163, 0.814], ["N", 0.8236, 0.9859, 0.582], ["N", 0.7641, 0.9441, 0.9548], ["Si", 0.6701, 0.5731, 0.8526], ["N", 0.1838, 0.7589, 0.4606], ["N", 0.4586, 0.2983, 0.9488], ["N", 0.7514, 0.1444, 0.8986], ["Al", 0.5035, 0.0182, 0.8655], ["N", 0.7913, 0.7414, 0.7046], ["N", 0.2917, 0.3188, 0.7336], ["Al", 0.3944, 0.9263, 0.9445], ["N", 0.3296, 0.5068, 0.5709], ["N", 0.9385, 0.9993, 0.6968], ["N", 0.5529, 0.0079, 0.4624], ["N", 0.1156, 0.0068, 0.4534], ["Al", 0.1544, 0.6027, 0.8253], ["N", 0.8504, 0.2347, 0.5716], ["Al", 0.0856, 0.2146, 0.9269], ["Al", 0.1238, 0.9668, 0.5674], ["Al", 0.0829, 0.681, 0.7337], ["Si", 0.1101, 0.9427, 0.9251], ["Si", 0.8936, 0.5663, 0.5177], ["Al", 0.5432, 0.7431, 0.5725], ["Al", 0.3316, 0.6112, 0.9156], ["Al", 0.6173, 0.6446, 0.4819], ["N", 0.3508, 0.2443, 0.5573], ["Si", 0.1972, 0.0117, 0.7864], ["N", 0.3991, 0.9023, 0.0001], ["N", 0.1228, 0.5053, 0.4376], ["N", 0.086, 0.3317, 0.6648], ["N", 0.7908, 0.8233, 0.79], ["Al", 0.1527, 0.1271, 0.4904], ["N", 0.0421, 0.3172, 0.7527], ["Al", 0.5553, 0.567, 0.7702]]}, "definitions": "The barrier for holes is the channel's valence edge less the insulator's, and that for electrons is the insulator's conduction edge less the channel's. By our own rule, the glass's valence edge passes over one filled level for every 20 anions, which in oxides usually puts it 0.2 to 0.7 eV under the highest, and with nitrogen can put it further. Its conduction edge passes over up to as many empty levels that are spread over fewer than ten atoms.", "run_times": ["r²SCAN and HSE06 on the channel's crystal in our DFT code (8 atoms): 26 s on 16 vCPUs (Intel Xeon).", "melt, quench and vibrations of the glass with PET-MAD, 6 runs (143 atoms): 4,135 to 4,321 s each on 4 vCPUs (AMD EPYC).", "r²SCAN relaxation of the glass in our DFT code, 6 runs (143 atoms): 68 to 460 s each on 16 vCPUs (AMD EPYC).", "levels of the glass in our DFT code, once with HSE06 and twice with dielectric-dependent PBE0, 6 runs (143 atoms): 167 to 442 s each on 16 vCPUs (AMD EPYC, Intel Xeon).", "melt and quench of the insulator on the channel with PET-MAD, 10 runs (263 atoms): 543 to 1,493 s each on 16 vCPUs (AMD EPYC, Intel Xeon).", "r²SCAN relaxation of the stack in our DFT code, 10 runs (263 atoms): 95 to 494 s each on 16 vCPUs (AMD EPYC, Intel Xeon)."]}